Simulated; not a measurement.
{"material": "amorphous SiO₂/largely crystalline HfO₂ with an oxide layer of 75% Nb and 25% Ga", "family": "dipole layers between amorphous silica and largely crystalline hafnia", "design": {"dopant": "Ga", "codopant": "Nb", "share": 75}, "added_cations_1e14_per_cm2": {"Ga": 1.81, "Nb": 5.44}, "method": "Learned potentials made this structure. NEP89 quenched the two films, and PET-MAD relaxed them, and then, with every mass set to 25 u, melted the middle of the stack at 5000 K, held it at 3200 K for 4.5 ps, cooled it to 1400 K in 9 ps and then to 100 K, and relaxed it. r²SCAN at 500 eV (PAW, Γ point, dipole correction) then relaxed it for up to 12 steps, towards 0.12 eV/Å. Atoms tagged 0 stayed where the potentials put them, and those tagged 2 moved as one body. The undoped stacks' and crystalline oxides' values were calculated beforehand in the DFT code, with the same PAW files. A threshold shift is the vacuum step of a blank, which is the same stack with a layer of HfO₂, less this stack's.", "check_against_measurements": "This method missed its check: for six elements, differences between mean shifts were 0.32 V off, where 0.25 was allowed and predicting no change gives 0.44. That supports a large change's direction, and not its size. The other quantities are unchecked. No measured shift was compared for Ga. No measured shift was compared for Nb.", "limits": "There is no silicon channel, gate metal or fixed charge, and the layer was put at the interface by hand. The potentials have no explicit long-range electrostatics. PET-MAD's energies favour large dipoles more than r²SCAN's do, so it probably exaggerates differences between layers. The slab's free faces can set its gap. The melt's height is fixed by an assumed volume for each oxide, which the added thickness mostly repeats.", "note": "This is one small glass. Its step scatters from glass to glass by 0.6 to 1.2 V, depending on the layer, so only the mean of many is a prediction. A state's shares are as the DFT code divides it among the atoms, and another division would give other shares.", "zero_of_the_shifts": "The blank only adds HfO₂ to HfO₂, which should shift nothing, yet its vacuum step lies 0.26 ± 0.05 V from that of the stack with no layer, for an unknown cause. So the zero of these shifts is unsure by about that much, and those from the blank were mostly more negative than the measured ones. This layer's mean shift is negative from the blank and positive from the stack with no layer, so the calculation doesn't show which way it moves a threshold.", "threshold_shift_of_all_cells_V": {"mean": -0.053, "standard_error": 0.064, "cells": 125, "mean_from_the_stack_with_no_layer": 0.201}, "r2SCAN": {"vacuum_step_hafnia_less_silica_eV": -1.049, "slab_gap_eV": 3.505, "highest_filled_state_shares": {"Si": 0.0, "O": 0.96, "Hf": 0.04, "Nb": 0.0, "Ga": 0.0}, "lowest_empty_state_shares": {"Si": 0.0, "O": 0.31, "Hf": 0.05, "Nb": 0.63, "Ga": 0.0}, "threshold_shift_V": -0.973, "largest_force_left_eV_per_angstrom": 0.046, "dopants": {"Ga": {"effective_coordination_number": 3.43, "oxygen_bond_angstrom": 1.789, "share_of_its_oxygens_on_Si": 0.57, "share_of_its_oxygens_on_Hf": 0.43}, "Nb": {"effective_coordination_number": 4.57, "oxygen_bond_angstrom": 1.913, "share_of_its_oxygens_on_Si": 0.22, "share_of_its_oxygens_on_Hf": 0.74}}, "Si_O_Si_bridges": 43, "oxygens_on_one_Si": 10, "O_O_bonds": 0}, "structure_from_the_learned_potentials": {"cell_angstrom": [10.5, 10.5, 29.0], "elements": "Si O O Si O O Si O O O O O O O O O O O Si Si O Si O O O O Si Si O O Si O O Si Si O Si O Si Si O O O O Si Si O O O O O O O Si Si O O O Si Si Si O O Si O O O Si O O O Si O Hf Hf O Hf O O O Hf O O Hf O O O O O O Hf Hf Hf O O O O Hf O Hf Hf O O Hf Hf O O Hf O Hf Hf O Hf O Hf O Hf O O O O O Hf O O Hf O O O Hf O O O O O O O O O O O Hf O Hf Nb O O O Nb O O O O O O O O O Nb O Ga O O Nb O Nb O O Nb Ga", "tags": "11011001011100100110111101100100010001010000011110010010001101101000101011122212211221222112121122221112122112222112111122112212112121122122111211111111111111111111111111", "positions_angstrom": [[4.069, 9.818, 11.22], [3.476, 6.698, 9.578], [6.627, 9.704, 5.189], [9.614, 1.18, 10.566], [0.283, 8.252, 16.194], [6.718, 4.893, 7.383], [4.509, 2.993, 8.096], [5.885, 2.91, 8.924], [7.6, 8.615, 7.481], [1.108, 9.132, 13.139], [4.725, 5.732, 11.745], [6.807, 9.124, 10.013], [5.556, 5.339, 5.045], [1.045, 4.351, 5.706], [4.032, 9.753, 9.614], [8.348, 3.036, 8.046], [1.243, 9.675, 5.32], [7.509, 4.439, 10.074], [1.612, 4.739, 12.045], [0.204, 8.68, 6.096], [3.983, 8.255, 11.684], [6.975, 10.151, 11.265], [2.788, 0.116, 11.806], [1.178, 9.192, 10.374], [4.457, 6.346, 7.165], [8.049, 0.826, 10.883], [3.578, 6.764, 11.193], [7.862, 9.688, 6.266], [9.864, 2.401, 6.009], [1.511, 4.047, 10.577], [4.021, 10.445, 8.205], [7.293, 3.114, 5.598], [2.915, 6.08, 5.072], [0.326, 3.739, 9.479], [3.371, 5.82, 8.228], [4.822, 3.277, 6.516], [7.117, 3.914, 8.626], [9.273, 8.61, 9.72], [1.555, 5.878, 5.962], [8.574, 5.648, 10.114], [3.652, 4.265, 8.645], [3.831, 10.454, 5.085], [1.917, 5.953, 7.543], [3.85, 1.557, 8.295], [6.113, 4.17, 6.044], [1.265, 10.012, 11.822], [7.757, 6.726, 9.237], [10.013, 6.807, 13.977], [5.438, 0.132, 11.58], [1.891, 1.73, 5.938], [5.171, 9.845, 7.224], [0.095, 0.654, 11.758], [8.015, 0.734, 6.754], [0.844, 2.901, 6.442], [6.984, 3.198, 14.507], [9.223, 9.119, 5.588], [2.683, 10.059, 7.37], [0.941, 3.118, 8.056], [0.07, 9.41, 9.209], [7.83, 8.313, 9.054], [2.395, 0.167, 5.883], [2.141, 6.264, 11.816], [8.714, 6.062, 11.664], [8.362, 2.306, 6.575], [10.128, 0.472, 9.188], [4.749, 7.971, 5.166], [0.517, 7.113, 5.704], [4.431, 6.442, 5.551], [9.96, 5.145, 9.394], [0.293, 8.938, 7.703], [9.848, 2.741, 10.304], [5.069, 9.499, 5.625], [4.987, 7.359, 20.278], [3.644, 3.937, 18.165], [6.46, 2.012, 19.766], [3.727, 9.166, 22.135], [4.845, 7.417, 22.424], [6.21, 0.414, 23.896], [2.462, 3.846, 19.877], [3.726, 5.671, 22.136], [4.842, 0.416, 22.421], [7.745, 5.482, 18.413], [8.158, 3.638, 13.496], [7.508, 9.16, 23.525], [3.727, 2.168, 22.134], [10.282, 0.582, 20.314], [8.978, 5.663, 22.136], [6.254, 2.16, 21.938], [8.652, 0.41, 23.947], [5.504, 3.715, 14.103], [6.944, 5.886, 16.547], [2.26, 9.164, 23.529], [6.103, 5.763, 19.74], [3.403, 3.918, 23.948], [10.429, 3.941, 20.285], [0.177, 6.019, 18.098], [8.652, 3.909, 23.945], [4.842, 3.919, 22.422], [8.657, 7.412, 23.953], [7.505, 2.16, 23.522], [3.81, 0.452, 18.696], [5.035, 9.322, 18.165], [0.158, 2.595, 17.938], [2.257, 2.167, 23.524], [9.122, 9.658, 16.797], [0.961, 3.917, 23.898], [8.979, 9.16, 22.135], [0.748, 9.304, 19.834], [6.934, 1.555, 14.404], [10.096, 7.412, 22.427], [10.092, 3.912, 22.422], [1.008, 9.155, 21.944], [7.507, 5.661, 23.525], [7.483, 7.5, 19.929], [6.289, 9.129, 19.855], [3.409, 7.419, 23.955], [1.033, 2.163, 19.809], [5.29, 5.215, 17.878], [10.494, 7.309, 20.335], [5.005, 0.353, 20.353], [6.256, 9.158, 21.94], [6.215, 7.412, 23.898], [1.221, 4.067, 14.999], [5.263, 9.641, 14.501], [6.211, 3.915, 23.896], [2.257, 5.667, 23.528], [2.239, 0.236, 19.916], [1.004, 2.16, 21.94], [5.353, 3.946, 20.278], [1.192, 5.46, 19.805], [6.255, 5.662, 21.94], [9.902, 4.082, 15.795], [1.005, 5.661, 21.942], [8.244, 7.515, 16.919], [0.524, 0.159, 16.959], [3.403, 0.418, 23.946], [8.976, 2.159, 22.132], [7.349, 0.231, 19.447], [0.966, 7.411, 23.903], [0.961, 0.416, 23.897], [7.934, 2.906, 18.77], [9.044, 7.052, 18.704], [2.634, 5.77, 18.268], [10.093, 0.411, 22.422], [1.7, 7.122, 17.001], [9.033, 9.631, 14.722], [2.504, 1.999, 18.305], [1.766, 5.905, 15.571], [8.956, 2.919, 17.19], [7.019, 9.76, 16.296], [3.394, 0.278, 16.604], [3.135, 8.141, 16.151], [7.44, 9.497, 12.67], [2.709, 4.041, 13.094], [2.648, 3.505, 16.415], [0.33, 4.528, 13.035], [9.571, 9.04, 18.646], [1.883, 8.353, 18.529], [8.9, 5.472, 13.451], [4.998, 2.124, 18.391], [10.479, 8.494, 14.351], [7.249, 3.748, 16.045], [5.6, 7.298, 16.138], [7.1, 10.21, 14.45], [1.235, 1.991, 14.885], [4.8, 8.924, 16.228], [8.706, 1.244, 16.611], [7.508, 5.987, 14.551], [1.798, 1.376, 16.521], [4.46, 4.478, 12.951]]}, "structure_after_r2SCAN": {"cell_angstrom": [10.5, 10.5, 29.0], "elements": "Si O O Si O O Si O O O O O O O O O O O Si Si O Si O O O O Si Si O O Si O O Si Si O Si O Si Si O O O O Si Si O O O O O O O Si Si O O O Si Si Si O O Si O O O Si O O O Si O Hf Hf O Hf O O O Hf O O Hf O O O O O O Hf Hf Hf O O O O Hf O Hf Hf O O Hf Hf O O Hf O Hf Hf O Hf O Hf O Hf O O O O O Hf O O Hf O O O Hf O O O O O O O O O O O Hf O Hf Nb O O O Nb O O O O O O O O O Nb O Ga O O Nb O Nb O O Nb Ga", "tags": "11011001011100100110111101100100010001010000011110010010001101101000101011122212211221222112121122221112122112222112111122112212112121122122111211111111111111111111111111", "positions_angstrom": [[4.14, 9.883, 11.205], [3.536, 6.723, 9.557], [6.627, 9.704, 5.189], [9.654, 1.239, 10.525], [0.642, 8.217, 16.067], [6.718, 4.893, 7.383], [4.509, 2.993, 8.096], [5.881, 2.924, 8.936], [7.6, 8.615, 7.481], [1.303, 9.162, 13.023], [4.907, 5.853, 11.696], [6.826, 9.172, 9.982], [5.556, 5.339, 5.045], [1.045, 4.351, 5.706], [4.089, 9.759, 9.605], [8.348, 3.036, 8.046], [1.243, 9.675, 5.32], [7.552, 4.47, 10.053], [1.837, 4.724, 11.959], [0.204, 8.68, 6.096], [4.042, 8.327, 11.676], [7.046, 10.217, 11.21], [2.858, 0.23, 11.716], [1.242, 9.264, 10.299], [4.457, 6.346, 7.165], [8.076, 0.919, 10.79], [3.704, 6.829, 11.166], [7.862, 9.688, 6.266], [9.864, 2.401, 6.009], [1.616, 4.104, 10.481], [4.021, 10.445, 8.205], [7.293, 3.114, 5.598], [2.915, 6.08, 5.072], [0.378, 3.778, 9.456], [3.371, 5.82, 8.228], [4.822, 3.277, 6.516], [7.117, 3.914, 8.626], [9.288, 8.696, 9.723], [1.555, 5.878, 5.962], [8.645, 5.66, 10.062], [3.652, 4.265, 8.645], [3.831, 10.454, 5.085], [1.917, 5.953, 7.543], [3.85, 1.557, 8.295], [6.113, 4.17, 6.044], [1.35, 10.085, 11.739], [7.815, 6.76, 9.238], [10.372, 6.743, 13.851], [5.515, 0.181, 11.562], [1.891, 1.73, 5.938], [5.171, 9.845, 7.224], [0.129, 0.673, 11.707], [8.015, 0.734, 6.754], [0.844, 2.901, 6.442], [7.266, 3.213, 14.382], [9.223, 9.119, 5.588], [2.683, 10.059, 7.37], [0.941, 3.118, 8.056], [0.089, 9.47, 9.186], [7.857, 8.346, 9.055], [2.395, 0.167, 5.883], [2.303, 6.27, 11.808], [8.922, 6.058, 11.591], [8.362, 2.306, 6.575], [10.167, 0.538, 9.14], [4.749, 7.971, 5.166], [0.517, 7.113, 5.704], [4.431, 6.442, 5.551], [10.004, 5.161, 9.296], [0.293, 8.938, 7.703], [9.919, 2.803, 10.32], [5.069, 9.499, 5.625], [5.422, 7.349, 20.122], [4.049, 3.914, 17.989], [6.873, 2.004, 19.602], [4.2, 9.162, 21.977], [5.318, 7.413, 22.266], [6.682, 0.41, 23.739], [2.898, 3.834, 19.7], [4.199, 5.667, 21.978], [5.315, 0.412, 22.264], [8.167, 5.469, 18.288], [8.433, 3.622, 13.35], [7.981, 9.156, 23.367], [4.2, 2.164, 21.976], [10.721, 0.577, 20.149], [9.45, 5.659, 21.978], [6.727, 2.156, 21.78], [9.125, 0.406, 23.789], [5.797, 3.798, 14.001], [7.318, 5.88, 16.436], [2.732, 9.16, 23.371], [6.535, 5.754, 19.6], [3.876, 3.914, 23.79], [10.876, 3.94, 20.119], [0.587, 5.994, 17.945], [9.125, 3.905, 23.788], [5.315, 3.915, 22.264], [9.13, 7.408, 23.795], [7.978, 2.155, 23.365], [4.231, 0.446, 18.541], [5.41, 9.29, 18.033], [0.557, 2.56, 17.755], [2.73, 2.162, 23.366], [9.475, 9.648, 16.679], [1.434, 3.913, 23.74], [9.452, 9.156, 21.977], [1.175, 9.286, 19.671], [7.176, 1.578, 14.285], [10.569, 7.408, 22.269], [10.565, 3.907, 22.265], [1.481, 9.151, 21.787], [7.98, 5.657, 23.367], [7.914, 7.505, 19.789], [6.718, 9.125, 19.693], [3.882, 7.415, 23.797], [1.445, 2.155, 19.638], [5.702, 5.198, 17.742], [10.926, 7.294, 20.178], [5.449, 0.356, 20.19], [6.728, 9.154, 21.783], [6.688, 7.408, 23.74], [1.567, 4.04, 14.878], [5.611, 9.626, 14.386], [6.684, 3.911, 23.738], [2.73, 5.663, 23.37], [2.668, 0.212, 19.75], [1.477, 2.156, 21.782], [5.812, 3.93, 20.131], [1.63, 5.458, 19.641], [6.728, 5.658, 21.782], [10.241, 4.093, 15.651], [1.478, 5.656, 21.784], [8.618, 7.516, 16.799], [0.909, 0.131, 16.817], [3.876, 0.414, 23.789], [9.449, 2.155, 21.974], [7.764, 0.215, 19.226], [1.438, 7.407, 23.745], [1.434, 0.412, 23.74], [8.343, 2.895, 18.609], [9.46, 7.041, 18.56], [3.048, 5.748, 18.078], [10.566, 0.407, 22.265], [2.089, 7.095, 16.839], [9.321, 9.57, 14.602], [2.912, 1.98, 18.145], [2.15, 5.876, 15.4], [9.339, 2.895, 17.018], [7.345, 9.775, 16.206], [3.79, 0.25, 16.459], [3.5, 8.116, 15.975], [7.642, 9.558, 12.557], [2.995, 4.007, 12.922], [3.028, 3.475, 16.255], [0.592, 4.448, 12.962], [9.986, 9.03, 18.502], [2.297, 8.298, 18.386], [9.216, 5.431, 13.349], [5.407, 2.121, 18.232], [10.768, 8.429, 14.25], [7.593, 3.72, 15.918], [5.976, 7.283, 16.012], [7.426, 10.238, 14.364], [1.604, 1.97, 14.747], [5.164, 8.908, 16.104], [9.088, 1.227, 16.406], [7.853, 5.974, 14.457], [2.183, 1.35, 16.376], [4.728, 4.541, 12.856]]}, "run_times": ["melt and quench of 2 cells with the learned potential PET-MAD, 64 runs (170 atoms): 2,083 to 6,668 s each on 4 vCPUs (AMD EPYC, Intel Xeon).", "r²SCAN relaxation, 128 runs (170 atoms): 102 to 1,479 s each on 16 vCPUs (AMD EPYC, Intel Xeon).", "HSE06 single point, 4 runs (170 atoms): 487 to 857 s each on 16 vCPUs (AMD EPYC, Intel Xeon)."]}